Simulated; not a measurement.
{"formula": "C10H8Br2CdN2", "space_group": "C2/c", "property": "electric field gradients and quadrupole couplings", "method": {"name": "r²SCAN+rVV10", "program": "dft", "known_error": "In our tests on 74 crystals, 83 quadrupole couplings of various elements lay typically 10% from the measured ones, and within 25% four times in five, though small ones can be far off."}, "notes": ["The gradients are for atoms at rest. Vzz is the tensor's principal value of largest size. A coupling is the size of eQVzz/h, for the isotope's tabulated quadrupole moment Q (Stone, IAEA, INDC(NDS)-0833, 2021). A site's number counts its element's sites in the structure's order.", "Our tests had no ²H, and no ¹⁴N in a molecule. Where water or a CH₃, NH₃ or NH₄ group turns, a measured coupling is an average, and can be far smaller.", "The remaining notes are on the crystal's structure and ground state.", "The gap in r²SCAN+rVV10 is typically 20 to 30% too narrow, by our tests."], "caution": "Some of these results are doubtful; see the notes after them.", "structure": {"cell": {"a": 16.787, "b": 9.587, "c": 7.203, "beta": 106.9}, "sites": [["N", "8f", 0.0736, 0.2098, 0.3925], ["H", "8f", 0.0601, 0.138, 0.828], ["H", "8f", 0.1703, 0.3192, 0.5739], ["H", "8f", 0.1997, 0.126, 0.0594], ["H", "8f", 0.2584, 0.1068, 0.6884], ["Cd", "4e", 0, 0.4099, 0.25], ["C", "8f", 0.0416, 0.0856, 0.3224], ["C", "8f", 0.0857, 0.0375, 0.8831], ["C", "8f", 0.149, 0.2157, 0.5211], ["C", "8f", 0.1645, 0.0309, 0.0137], ["C", "8f", 0.1973, 0.098, 0.5843], ["Br", "8f", 0.1019, 0.4068, 0.9912]], "relaxed_in": "r²SCAN+rVV10", "starting_structure": "a measured one from the Crystallography Open Database"}, "values": {"sites": {"N": {"Vzz_1e21_V_per_m2": -7.51, "asymmetry": 0.15, "isotope": "14N", "quadrupole_coupling_size_MHz": 3.71, "highest_NQR_line_MHz": 2.92}, "H1": {"Vzz_1e21_V_per_m2": 2.82, "asymmetry": 0.06, "isotope": "2H", "quadrupole_coupling_size_MHz": 0.195, "highest_NQR_line_MHz": 0.149}, "H2": {"Vzz_1e21_V_per_m2": 2.73, "asymmetry": 0.07, "isotope": "2H", "quadrupole_coupling_size_MHz": 0.189, "highest_NQR_line_MHz": 0.145}, "H3": {"Vzz_1e21_V_per_m2": 2.84, "asymmetry": 0.03, "isotope": "2H", "quadrupole_coupling_size_MHz": 0.196, "highest_NQR_line_MHz": 0.149}, "H4": {"Vzz_1e21_V_per_m2": 2.78, "asymmetry": 0.05, "isotope": "2H", "quadrupole_coupling_size_MHz": 0.192, "highest_NQR_line_MHz": 0.146}, "Cd": {"Vzz_1e21_V_per_m2": 8.7, "asymmetry": 0.54}, "C1": {"Vzz_1e21_V_per_m2": 2.39, "asymmetry": 0.77}, "C2": {"Vzz_1e21_V_per_m2": 3.08, "asymmetry": 0.16}, "C3": {"Vzz_1e21_V_per_m2": 3.17, "asymmetry": 0.81}, "C4": {"Vzz_1e21_V_per_m2": 3.89, "asymmetry": 0.06}, "C5": {"Vzz_1e21_V_per_m2": 3.24, "asymmetry": 0.05}, "Br": {"Vzz_1e21_V_per_m2": -14.4, "asymmetry": 0.66, "Vzz_axis": "at 89° to its shortest bond (to Cd)", "isotope": "79Br", "quadrupole_coupling_size_MHz": 107, "highest_NQR_line_MHz": 57.3}}}, "ground_state": {"method": "r²SCAN+rVV10", "program": "dft", "energy_above_hull_meV_per_atom": 190, "magnetic_order": "none"}, "notes_on_the_results": {"notes": ["By Löwdin's projections, Br's p orbital along the axis of Vzz holds 1.95 electrons, and the two across it 1.86 each on average. These counts move charge from anions to cations, so they compare only between sites with like neighbours, and to about 0.03 electron. In our tests an imbalance of under 0.2 electron followed the gradient poorly.", "Where the asymmetry is near 1, Vzz's sign and axis say little."]}, "run_times": {"this_property": ["r²SCAN+rVV10 single point with electric field gradients (46 atoms, 75 k-points): 19 s on 16 vCPUs (AMD EPYC).", "r²SCAN+rVV10 single point (46 atoms, 75 k-points): 26 s on 16 vCPUs (AMD EPYC).", "Together these used 12 vCPU-minutes."]}}